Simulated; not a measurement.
{"formula": "MnFeN2", "space_group": "I-42d", "property": "a calculation that gave no result", "of": {"calculation": "magnetocrystalline anisotropy", "settings": {"functional": "r2SCAN", "self-consistent": false}}, "method": {"name": "magnetocrystalline anisotropy, for the crystal as relaxed in r²SCAN", "program": "dft"}, "notes": ["The remaining notes are on the crystal's structure and ground state.", "r²SCAN can give a metal moments that are too large, or that the real one lacks, and can choose the wrong order."], "structure": {"cell": {"a": 4.429, "c": 8.789}, "sites": [["Mn", "4a", 0, 0, 0], ["Fe", "4b", 0, 0, 0.5], ["N", "8d", 0.2349, 0.25, 0.125]], "relaxed_in": "r²SCAN", "starting_structure": "a calculated one from the Alexandria database"}, "ground_state": {"method": "r²SCAN", "program": "dft", "energy_above_hull_meV_per_atom": 43, "magnetic_order": "ferrimagnetic"}, "notes_on_the_results": {"notes": ["The anisotropy is not settled, since the spins' response to spin–orbit coupling comes out unstable. An unstable response may be the method's fault, or the calculated collinear order may be no minimum."]}, "run_times": {"this_calculation": ["r²SCAN single point with force-theorem magnetic anisotropy, stopped by an error, 3 runs (8 atoms, 432 k-points, spin-polarised): 25 to 40 s each on 16 vCPUs (AMD EPYC), summing to 91 s."]}}